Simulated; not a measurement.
{"defect": "H in place of O", "place": "0.9 Å from the electrode's outer plane at interface 1", "stack": "orthorhombic Hf₀.₅Zr₀.₅O₂ between TiN(111) electrodes", "series": ["H in place of O, in a stack of orthorhombic Hf₀.₅Zr₀.₅O₂ between TiN(111) electrodes, by its depth", "Impurities in place of O at interface 1, in a stack of orthorhombic Hf₀.₅Zr₀.₅O₂ between TiN(111) electrodes, by the element", "H in place of O at the interface, for orthorhombic Hf₀.₅Zr₀.₅O₂ between electrodes, by the electrode"], "model": "The clean cell has 356 atoms and an area of 160 Å², with sides of 15.2 and 10.5 Å. It repeats the electrode and the oxide with no vacuum, so it's a shorted capacitor with two interfaces, whose outer planes of metal are 17.9 Å apart. The electrode is 7 atomic planes of rock-salt TiN(111), ending in Ti. It's strained by +1.6% and +1.3% in the plane, to fit the oxide, which has r²SCAN's lattice. The oxide has its exact formula, with no further oxygen for the electrode. Its interior is polarised across the layers, from interface 2 towards interface 1, and its planes of Hf and Zr alternate. From interface 1 to 2, its planes of 12 cations have 12, 24, 24, 24, 24, 24 and 12 O atoms before, between and after them. The learned potential PET-MAD annealed its faces from 2200 K, with springs that kept the electrode whole and the layers from mixing. r²SCAN took the lowest of 3 such stacks, tried 28 local disturbances on it (none of the last round lowered it by over 0.06 eV), and relaxed its atoms and period. It is one model, and a real interface has many structures.", "method": "Plane-wave PAW DFT, with waves that fade out about a cutoff of 510 eV and end at 561, a shifted 2×2×1 k-mesh and 0.2 eV of Gaussian smearing, extrapolated to none. The meta-GGA r²SCAN relaxed all the atoms. The screened hybrid HSE06, the meta-GGA LAK and the GGA PBEsol are single points on its structures. Each functional's last run had a search for lower electronic states, and a free spin unless a note says otherwise. A hybrid gives the oxide the widest gap of these, and is the least suited to the metal. The learned potential PET-MAD relaxed 15 starts at this site. r²SCAN relaxed 3 of the resulting forms. Before r²SCAN's lowest form was chosen, another learned potential relaxed 64 distortions of the best so far, which gave no new form to try. The lattice is the clean stack's. Every formation energy includes r²SCAN's step to a 4×4×1 mesh, which is +0.01 eV. The oxide's band edges are its bulk's in the same functional, lined up by the potential at its inner atoms. The cell is neutral, so any charge on the defect comes from the electrodes, whose Fermi level sets it. Every value is for this cell's 6.3 × 10¹³ defects per cm², with no correction to a lone defect. Inside the oxide that density favours smaller charges, lowers a positive defect's levels and raises a negative one's. No value has vibrations or temperature.", "known_errors": "Against 10 measured barriers for electrons, in stacks with stoichiometric interfaces, HSE06 was 1.34 eV off on average (42% of their size), mostly too low. That failed our check, as it did no better between like cases than predicting no change. Against 8 measured barriers for electrons, in stacks with oxidised interfaces, HSE06 was 0.80 eV off on average (25% of their size), mostly too low. That failed our check, as it did no better between like cases than predicting no change. A defect's shift of the barrier had the measured sign in 9 of 9 cases in HSE06, as a median over sites, though 7 of those medians were under 0.1 eV. No formation energy or size of a shift was checked. Where this model's barriers differ from a real gate's, a defect inside the oxide can take another charge there, and its energy differs by about its charge times that. In r²SCAN, doubling the cell's area (at one k-point) lowered the formation energies of charged defects inside the oxide by 0.07 to 0.21 eV in HfO₂ (four cases, averaging 3.5% of their mean size) and by 0.4 to 0.5 eV in SiO₂ (three, 23%). It moved two in amorphous Al₂O₃ by −0.1 and +0.7 eV, the second of which had rebuilt the small cell's glass, and two at an interface by up to 0.06 eV. A harder search, from other random starts, agreed within 0.02 eV in 22 of 23 sampled cases, and lowered one O vacancy in a glass by 1.4 eV (23%). Both used only PET-MAD. Further starts from another learned potential lowered 5 of 50 cases by over 0.1 eV, by a median of 0.4 eV (19%) and up to 4.8, and the method says whether this case had those. No search annealed, so a lower form can still be missed, above all in a glass.", "notes": ["In HSE06, LAK, r²SCAN and PBEsol the oxide's inner atoms hold a little charge at the Fermi level, in the tails of the electrode's states or in states of their own.", "With a free spin HSE06 makes a false magnet of this electrode (0.10 μB on its average atom), which its values here include.", "In HSE06 and r²SCAN the spins of far atoms differ from the clean stack's, which adds noise to that energy."], "conventions": "A formation energy exchanges atoms with H₂ molecules and O₂ molecules. Edges and peaks count from the Fermi level, and the near atoms' places from the defect, with z rising through the oxide from interface 1 to 2. The barrier runs from the Fermi level to the oxide's conduction edge. The bands' shift fades towards a far electrode because the two are shorted. The barrier's shift follows that of the bands back to the nearer interface, and a positive one raises the electrode's effective work function.", "the_site_in_the_clean_stack_in_r²SCAN": [{"atom": "O142", "bonds_angstrom": ["Zr 2.02", "Ti 2.06", "Ti 2.11", "Ti 2.12"], "bader_charge": -1.37}], "formation_energy_eV": {"HSE06": 4.76, "LAK": 4.9, "r²SCAN": 4.99, "PBEsol": 4.66}, "electron_barrier_of_the_clean_interface_eV": {"HSE06": 0.72, "LAK": 0.5, "r²SCAN": 0.49, "PBEsol": 0.39}, "shift_of_that_barrier_eV": {"HSE06": 0.03, "LAK": 0.03, "r²SCAN": 0.02, "PBEsol": 0.02}, "agreement_of_the_functionals": {"formation_energy": "the same sign in all, with a spread of 0.33 eV, or 7% of its mean size", "shift_of_the_barrier": "within 0.02 eV of zero in some, with a spread of 0.01 eV"}, "relaxed_structure": {"r²SCAN": {"bonds_angstrom": {"H357": {"Ti133": 2.01, "Ti129": 2.01, "Ti130": 2.03, "Zr158": 2.08}}, "largest_move_of_a_host_atom_angstrom": {"within 5 Å": 0.12, "beyond": 0.06}, "near_atoms_angstrom": {"H357": [0.0, 0.0, 0.0], "Ti133": [1.53, -0.89, -0.96], "Ti129": [-1.48, -0.9, -1.02], "Ti130": [0.03, 1.78, -0.97], "Zr158": [0.94, 0.87, 1.64], "N109": [-1.5, 0.89, -2.05], "O172": [-0.53, -0.43, 2.62], "N113": [1.51, 0.89, -2.09], "N112": [0.02, -1.72, -2.13], "O146": [2.81, -0.01, 0.45], "O143": [-1.34, -2.66, 0.18], "O145": [1.52, 2.61, 0.42], "O141": [-1.37, 2.78, 0.12], "O147": [1.53, -2.69, 0.4], "Ti91": [-0.01, 0.01, -3.3], "Zr153": [-2.19, -1.8, 1.81], "O167": [-0.6, 2.19, 2.68]}}}, "other_minima_without_the_electronic_search": {"r²SCAN": [{"eV_higher": 0.25, "bonded_to": "two Zr and one Ti", "spin_in_the_oxide_muB": 0.4}]}, "electrons": {"HSE06": {"oxide_edges_nearest_the_defect_in_the_clean_stack_eV": {"valence": -4.84, "conduction": 0.72}, "bader_electrons_gained_by_the_electrode": 0.39, "bader_charges": {"H357": -0.77, "Ti133": 1.7, "Ti129": 1.41, "Ti130": 1.7, "Zr158": 2.24}, "their_changes_from_the_clean_stack": {"Ti133": -0.12, "Ti129": -0.15, "Ti130": -0.17, "Zr158": -0.42}, "spin_on_the_near_atoms_muB": 0.92, "shift_of_the_oxide's_bands_eV_by_distance_from_that_interface": {"4 Å": 0.0, "7 Å": 0.02, "9 Å": 0.02, "12 Å": 0.02, "14 Å": 0.02}}, "LAK": {"oxide_edges_nearest_the_defect_in_the_clean_stack_eV": {"valence": -4.08, "conduction": 0.5}, "bader_electrons_gained_by_the_electrode": 0.35, "bader_charges": {"H357": -0.82, "Ti133": 1.74, "Ti129": 1.44, "Ti130": 1.74, "Zr158": 2.23}, "their_changes_from_the_clean_stack": {"Ti133": -0.1, "Ti129": -0.13, "Ti130": -0.16, "Zr158": -0.42}, "spin_on_the_near_atoms_muB": 0.88, "shift_of_the_oxide's_bands_eV_by_distance_from_that_interface": {"4 Å": 0.0, "7 Å": 0.02, "9 Å": 0.02, "12 Å": 0.02, "14 Å": 0.01}}, "r²SCAN": {"oxide_edges_nearest_the_defect_in_the_clean_stack_eV": {"valence": -3.97, "conduction": 0.49}, "bader_electrons_gained_by_the_electrode": 0.39, "bader_charges": {"H357": -0.78, "Ti133": 1.67, "Ti129": 1.4, "Ti130": 1.68, "Zr158": 2.21}, "their_changes_from_the_clean_stack": {"Ti133": -0.11, "Ti129": -0.14, "Ti130": -0.16, "Zr158": -0.39}, "spin_on_the_near_atoms_muB": 0.75, "shift_of_the_oxide's_bands_eV_by_distance_from_that_interface": {"4 Å": 0.0, "7 Å": 0.01, "9 Å": 0.02, "12 Å": 0.02, "14 Å": 0.01}}, "PBEsol": {"oxide_edges_nearest_the_defect_in_the_clean_stack_eV": {"valence": -3.49, "conduction": 0.39}, "bader_electrons_gained_by_the_electrode": 0.39, "bader_charges": {"H357": -0.71, "Ti133": 1.57, "Ti129": 1.33, "Ti130": 1.58, "Zr158": 2.13}, "their_changes_from_the_clean_stack": {"Ti133": -0.12, "Ti129": -0.14, "Ti130": -0.16, "Zr158": -0.36}, "spin_on_the_near_atoms_muB": 0.0, "shift_of_the_oxide's_bands_eV_by_distance_from_that_interface": {"4 Å": 0.0, "7 Å": 0.01, "9 Å": 0.02, "12 Å": 0.02, "14 Å": 0.01}}}, "run_times": ["search of the defect's forms with the learned potential PET-MAD (356 atoms): 162 s on 16 vCPUs (AMD EPYC).", "relaxation with r²SCAN (356 atoms): 15 s on one H200.", "single point with r²SCAN (356 atoms): 3,447 s on 32 vCPUs (AMD EPYC).", "relaxation with r²SCAN, 3 runs (356 atoms): 1,793 to 2,515 s each on 32 vCPUs (AMD EPYC).", "relaxations with a learned potential, and not DFT (356 atoms): 13 s on one shared H100.", "single point with r²SCAN, 2 runs (356 atoms): 145 to 147 s each on one H100.", "single point with r²SCAN (356 atoms): 243 s on one H200.", "single point with HSE06 (356 atoms): 2,699 s on one H200.", "single point with HSE06 (356 atoms): 1,403 s on one H100.", "single point with LAK (356 atoms): 6,548 s on 32 vCPUs (AMD EPYC).", "single point with LAK (356 atoms): 175 s on one H100.", "single point with PBEsol (356 atoms): 561 s on 32 vCPUs (AMD EPYC).", "single point with PBEsol (356 atoms): 45 s on one H100."]}